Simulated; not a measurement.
{"formula": "Ti2Rh4Zn3", "space_group": "P-3m1", "property": "relaxed structure and formation energy", "method": {"name": "r²SCAN", "program": "dft", "known_error": "On alloys and other crystals with few anions or none in our tests, it missed measured formation enthalpies by 0.05 eV per atom and volumes by 1.5% on average. Its competing phases and elements may have used any of our builds. Put on one zero, their energies agreed within 0.13 meV per atom in nine of ten, but about one magnetic run in fifty ended in another state."}, "notes": ["A learned potential took the relaxation's first steps, and DFT finished it. No distortion of lower symmetry was looked for, except any that an order of spins or orbitals brings, so the crystal may be unstable against one.", "The hull is built from a list of measured and predicted phases of these elements, in the same method. Most of those were relaxed by a learned potential and then loosely by DFT, which in a few left the potential's cell as it was.", "In our tests the cohesive energies of 22 transition metals missed by 0.4 eV per atom on average, and a compound carries its elements' errors in proportion.", "The states at the Fermi level are averaged over about 0.1 eV.", "A label such as Rh1 counts that element's sites, in the structure's order.", "The formation energy is relative to ω-Ti (lower in r²SCAN than its usual form), fcc Rh and hcp Zn.", "Our list of phases has no other structure of this formula, so none was compared."], "structure": {"cell": {"a": 4.234, "c": 8.065}, "sites": [["Ti", "2d", "1/3", "2/3", 0.2161], ["Rh", "2c", 0, 0, 0.3265], ["Rh", "2d", "1/3", "2/3", 0.891], ["Zn", "1a", 0, 0, 0], ["Zn", "2d", "1/3", "2/3", 0.5577]], "relaxed_in": "r²SCAN", "before_relaxation": {"source": "a calculated one from the Alexandria database", "space_group": "P-3m1", "cell": {"a": 4.274, "c": 8.15}, "sites": [["Ti", "2d", "1/3", "2/3", 0.2157], ["Rh", "2c", 0, 0, 0.326], ["Rh", "2d", "1/3", "2/3", 0.891], ["Zn", "1a", 0, 0, 0], ["Zn", "2d", "1/3", "2/3", 0.5578]]}}, "values": {"formation_energy_eV_per_atom": -0.699, "energy_above_hull_meV_per_atom": 71, "cohesive_energy_eV_per_atom": 4.65, "band_gap_eV": 0.0, "states_at_fermi_level_per_eV_per_atom": 0.41, "unenhanced_sommerfeld_coefficient_mJ_per_K2_per_mol_of_atoms": 0.96, "density_g_per_cm3": 9.33, "volume_Å3_per_atom": 13.91, "magnetic_order": "none", "dimensions_of_bonding": 3, "is_polar": false, "nearest_neighbours_Å": {"Ti–Rh": 2.59, "Rh–Zn": 2.6, "Zn–Zn": 2.62}, "neighbours": {"Ti": "7 Rh (3 at 2.59, 3 at 2.60 and 1 at 2.62 Å) and 7 Zn (1 at 2.76, 3 at 3.00 and 3 at 3.05 Å)", "Rh1": "3 Ti at 2.60 Å, 7 Zn (3 at 2.62, 1 at 2.63 and 3 at 3.07 Å) and 4 Rh (1 at 2.80 and 3 at 3.01 Å)", "Rh2": "4 Ti (3 at 2.59 and 1 at 2.62 Å), 4 Zn (3 at 2.60 and 1 at 2.69 Å) and 6 Rh at 3.01 Å", "Zn1": "8 Rh (6 at 2.60 and 2 at 2.63 Å) and 6 Ti at 3.00 Å", "Zn2": "3 Zn at 2.62 Å, 7 Rh (3 at 2.62, 1 at 2.69 and 3 at 3.07 Å) and 4 Ti (1 at 2.76 and 3 at 3.05 Å)"}, "lowest_mixture_of_other_formulas": [{"formula": "TiRh2Zn", "space_group": "Fm-3m", "share_of_atoms": 0.852, "formation_energy_eV_per_atom": -0.856, "structure_is_from": "the Materials Project"}, {"formula": "Rh2Zn11", "space_group": "I-43m", "share_of_atoms": 0.12, "formation_energy_eV_per_atom": -0.275, "structure_is_from": "the Materials Project"}, {"formula": "TiZn2", "space_group": "P6_3/mmc", "share_of_atoms": 0.028, "formation_energy_eV_per_atom": -0.29, "structure_is_from": "the Materials Project"}], "energy_above_that_mixture_meV_per_atom": 71}, "notes_on_the_results": {"notes": ["No lower state came from starting with parallel or opposed spins."]}, "run_times": {"relaxation_and_ground_state": ["The learned potential PET-MAD, first guess at the structure, which DFT may not use (9 atoms): 11 s on 4 vCPUs (AMD EPYC).", "r²SCAN single point, 10 runs (9 atoms): from 8 s (81 k-points, spin-polarised) to 20 s (375 k-points, spin-polarised, light settings) on 4 vCPUs (Intel Xeon), summing to 2.0 min.", "r²SCAN single point, 4 runs (18 atoms, spin-polarised, light settings): from 7 s (225 k-points) to 29 s (288 k-points) on 16 vCPUs, summing to 71 s.", "r²SCAN relaxation (9 atoms, 375 k-points, 6 steps): 9 s on 16 vCPUs (AMD EPYC).", "r²SCAN single point with band energies (9 atoms, 405 k-points, bands at 212 k-points): 6 s on 16 vCPUs (AMD EPYC).", "Together these used 32 vCPU-minutes."]}}